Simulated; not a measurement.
{"formula": "CaRhPtGe2", "space_group": "I-4m2", "property": "plasma frequency and Fermi velocity", "method": {"name": "r²SCAN", "program": "The DFT code and BoltzTraP2 26.3.1", "known_error": "In our tests on 28 metals, its plasma frequencies missed the measured ones by 13% in the median and were mostly too high, most of all in the magnets Fe and FeSn, at 1.7 and 2.6 times the measured."}, "notes": ["BoltzTraP2 interpolated the bands from 210 irreducible k-points. The sums over the Fermi surface are at 300 K, without spin–orbit coupling. The plasma frequency is Drude's, unscreened. All electrons are taken to have one mean free path λ, which isn't calculated. Correlations that make electrons heavier are left out."], "structure": {"cell": {"a": 4.142, "c": 10.557}, "sites": [["Ca", "2a", 0, 0, 0], ["Rh", "2c", 0, 0.5, 0.25], ["Pt", "2d", 0, 0.5, 0.75], ["Ge", "4e", 0, 0, 0.379]], "relaxed_in": "r²SCAN", "starting_structure": "a calculated one from the Alexandria database"}, "values": {"plasma_frequency_eV": 3.94, "rms_fermi_velocity_1e5_m_per_s": 4.46, "resistivity_times_mean_free_path_1e-16_ohm_m2": 16.1, "lowest_plasma_frequency_eV": 3.75, "highest_plasma_frequency_eV": 4.28, "resistivity_times_mean_free_path_along_best_axis_1e-16_ohm_m2": 15.9, "resistivity_times_mean_free_path_along_worst_axis_1e-16_ohm_m2": 16.2}, "ground_state": {"method": "r²SCAN", "program": "dft", "energy_above_hull_meV_per_atom": 36, "magnetic_order": "none"}, "notes_on_the_results": {"notes": ["The plasma frequency is 3.75 eV in the ab plane and 4.28 along c, with a root mean square of 3.94. On their own k-mesh, these sums have 0.54 states per eV and atom at the Fermi level.", "The resistivity times λ is 16.2 × 10⁻¹⁶ Ω m² in the ab plane and 15.9 along c, with a harmonic mean of 16.1."]}, "run_times": {"this_property": ["r²SCAN single point with band energies, 3 runs (5 atoms, 512 k-points): from 12 s (bands at 89 k-points) to 29 s (bands at 320 k-points) on 4 vCPUs (AMD EPYC), summing to 58 s.", "BoltzTraP2, band interpolation and Boltzmann transport, 2 runs (5 atoms, 4 bands): 6 s (89 irreducible k-points) and 6 s (210 irreducible k-points) on 4 vCPUs (AMD EPYC).", "Together these used 4.7 vCPU-minutes."]}}